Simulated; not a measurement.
{"series": "Guests making the same hops into vacancies of amorphous TiN, in which only the guest changes", "guest": "Ir", "host": "amorphous TiN", "what": "One Ir atom on a site of Ti, hopping into a vacancy of that site's element beside it. A real glass needn't diffuse by vacancies, which can close up, above all when it's warm.", "method": "Plane-wave PAW DFT in our DFT code, in neutral cells at the host's own lattice, with a Gaussian smearing of 0.1 eV and no vibrational terms. r²SCAN relaxed the atoms to about 0.025 eV/Å, and ran climbing-image elastic bands to 0.06, at the one k-point (¼, ¼, ¼) and without the program's default test that a top has only one unstable direction. Its energies are single points with a search for lower electronic states, on a shifted 2×2×2 mesh, with a smooth cutoff centred on 570 eV, and are extrapolated to no smearing. PBEsol and RPBE have the same structures, scaled to the host's volume in that functional, with no relaxation or search of their own, so a very low barrier can come out negative. They start from r²SCAN's state, or for a foreign guest from V to Ni afresh, with a moment on it.", "search": "The learned potential PET-MAD-S 1.6 tried 16 random vacancies, each with up to three of its nearest like atoms. 15 stayed open at both ends of a hop with a barrier, and each took its easiest such hop. r²SCAN ran 8 of them for the host's own atom, and these are among those that it confirmed. So they aren't a fair sample of all its sites, and probably favour that atom over a guest. A guest starts from that atom's band. The potential also relaxed three bowed paths for it, and r²SCAN ran the lowest that went another way, if that was about as low. Other neighbours' hops, and the vacancy's way back round the guest, weren't tried.", "definitions": "The substitution energy is that of exchanging a host atom for the guest, with both elements as reservoirs. It and the binding count from any lower state to which the host relaxed once its atom was put back (host_settled_by_eV). A vacancy's formation energy is against its own element too. The binding is positive where the guest makes the vacancy cheaper to form. The barrier is the path's top over its start. The activation over the host's own atom is the guest's barrier, less that atom's on the same hop and less the binding. An element's reference is its crystal, relaxed in each functional: face-centred cubic Ir; hexagonal close-packed Ti. A rate is (kT/h) exp(−barrier/kT), with that prefactor assumed, for a guest that is already at the start. It ignores the hop back, and so is no rate of diffusion. Neighbours lie within 0.45 Å of the sum of the two covalent radii. Charges and volumes are Bader's, and are null where the program warned of unstable basins at or beside the guest, and for Be, whose charges proved erratic. Moments are Hirshfeld's, and in a host that is otherwise no magnet a small one on the cell alone may be an artefact. atoms_near lists those within 3.6 Å of the guest, by their x, y and z from it in Å. band is at the one k-point, and gives each image's distance of the guest from its start in Å, and its energy in eV. Of the other bands, an unfinished one was usually stopped as too high, so its top is no saddle, and one to no well ends under 0.05 eV below its top. band's_warnings are the program's own codes. estimated_change_at_a_relaxed_volume_eV comes from the pressures and the bulk modulus, and isn't included in any value.", "lab_check": "This sort of host hasn't been checked. In metallic glasses, changes between guests in the main method's mean activation over the host's own atom missed those in measured activation energies of diffusion by 105% of their size.", "known_errors": "Sites differ, and one guest's barriers in one host scatter by a median 60% of their mean. A missed path leaves a barrier too high. Twice as many bowed paths from another seed moved 48 barriers by a mean of 0.000 eV (0.0% of their mean size). Going from the one k-point to the mesh moved 1309 barriers of voids and vacancies by a mean of 0.05 eV (5% of their mean size), and a 3×3×3 mesh then moved 16 voids' barriers by a mean of 0.02 eV (1% of their mean size). VASP's r²SCAN, on the same structures, differed from 23 barriers by a mean of 0.005 eV (0.5% of their mean size). The test of a top's order left 13 voids' barriers unchanged, 12 of them in metallic glasses. Three more, in trial cells of nitrides, gave no comparison, as the repeat found a lower start. No larger cell was tried.", "the_host": {"cells": "2 periodic cells with no surface, chosen from four or five for a low energy and no strong Bragg peak, though so small a cell can be partly ordered or demixed. Learned potentials quenched them from the melt (PET-MAD-S 1.6 at about 700 and 2000 K/ps), with springs to keep hot anions from pairing. The learned PET-MAD-S 1.6 annealed each briefly and kept whichever of 340 or more local disturbances, swaps of unlike atoms among them, lowered it, and r²SCAN relaxed it to about zero stress. Such a glass can still settle further, and a deposited film can be more porous, less pure or crystalline.", "atoms_in_a_cell": {"N": 60, "Ti": 60}, "in_r²SCAN_without_spin": {"density_g_cm3": 4.77, "one_cell's_rough_bulk_modulus_GPa": 200, "states_at_the_Fermi_level_per_eV_and_atom": 0.4, "mean_Bader_charges_e": {"N": -1.73, "Ti": 1.73}}}, "over_the_hops": {"on_Ti_sites": {"substitution_energy_eV": {"count": 4, "mean": {"r²SCAN": 3.46, "PBEsol": 3.68, "RPBE": 3.25}, "r²SCAN's_range": [2.78, 3.89], "r²SCAN's_standard_error": 0.24, "methods'_agreement_beyond_0.05_eV": {"on_each_member's_sign": {"agree": 4, "disagree": 0}, "on_each_pair's_order": {"agree": 5, "disagree": 1}}}, "activation_over_the_host's_own_atom_eV": {"count": 1, "mean": {"r²SCAN": -0.07, "PBEsol": -0.16, "RPBE": 0.06}, "methods'_agreement_beyond_0.05_eV": {"on_each_member's_sign": {"agree": 0, "disagree": 1}}}}}, "hops": [{"hop": 1, "cell": 1, "between_sites_of": "Ti", "left_the_site": "With no vacancy beside it, the guest slid 1.0 Å off the site.", "no_binding": "The guest's places with and without the vacancy are 1.3 Å apart, so the difference between two sites might count as binding.", "substitution_energy_eV": {"r²SCAN": 3.89, "PBEsol": 3.97, "RPBE": 3.62}, "barrier_of_the_host's_own_atom_eV": {"r²SCAN": 0.94, "PBEsol": 0.95, "RPBE": 0.81}, "in_r²SCAN": {"with_no_vacancy": {"distance_from_the_site_Å": 1.0, "neighbours": {"N": {"count": 4, "shortest_Å": 2.04, "mean_Å": 2.11}, "Ti": {"count": 6, "shortest_Å": 2.56, "mean_Å": 2.81}}, "charge_e": 0.41, "volume_Å³": 17.2, "moment_μB": 0.0}, "at_the_start": {"neighbours": {"N": {"count": 5, "shortest_Å": 2.09, "mean_Å": 2.14}, "Ti": {"count": 6, "shortest_Å": 2.56, "mean_Å": 2.85}}, "charge_e": 0.57, "volume_Å³": 16.3, "moment_μB": 0.0, "atoms_near": "N -2.07 0.11 -0.26; N 1.57 -0.41 1.32; N -0.57 -2.01 0.12; N 0.18 2.11 -0.37; N 1.24 -0.25 -1.90; Ti -1.60 1.87 0.68; Ti 0.21 -2.07 -1.73; Ti 0.34 -0.02 2.85; Ti 1.18 -2.44 0.99; Ti 2.83 -0.51 -0.30; N -0.32 1.84 2.40; Ti -2.42 -1.88 -0.77; N 2.31 -2.44 -0.66; Ti 0.63 3.26 1.27; Ti -1.45 -2.62 1.94"}, "at_the_top": {"neighbours": {"N": {"count": 5, "shortest_Å": 2.05, "mean_Å": 2.14}, "Ti": {"count": 6, "shortest_Å": 2.59, "mean_Å": 2.9}}, "charge_e": 0.62, "volume_Å³": 16.5, "moment_μB": 0.0}, "moving_most_across_the_top": "the guest", "at_the_end": {"neighbours": {"N": {"count": 2, "shortest_Å": 2.04, "mean_Å": 2.06}, "Ti": {"count": 9, "shortest_Å": 2.52, "mean_Å": 2.96}}, "charge_e": -0.74, "volume_Å³": 22.5, "moment_μB": 0.0}, "jump_Å": 3.09, "neighbours_left_behind": 9, "other_atoms_that_moved_over_1_Å": ["N 1.2"], "band": [[0.0, 0.0], [0.3, 0.07], [1.0, -0.21], [1.5, -0.99], [2.2, -1.32], [2.9, -2.11], [3.1, -2.3]], "other_bands'_tops_eV": ["0.07"], "moved_with_spin": false, "rise_in_the_cell's_pressure_from_start_to_top_GPa": 0.01, "estimated_change_at_a_relaxed_volume_eV": {"barrier": 0.0}}, "notes_on_the_results": {"doubts": ["At the end, a host atom lies over 1 Å from its place in the hop of the host's own atom."]}}, {"hop": 2, "cell": 1, "between_sites_of": "Ti", "substitution_energy_eV": {"r²SCAN": 2.78, "PBEsol": 3.15, "RPBE": 2.58}, "activation_over_the_host's_own_atom_eV": {"r²SCAN": -0.07, "PBEsol": -0.16, "RPBE": 0.06}, "barrier_of_the_host's_own_atom_eV": {"r²SCAN": 1.05, "PBEsol": 1.15, "RPBE": 0.8}, "vacancy's_formation_energy_with_no_guest_eV": {"r²SCAN": 2.95, "PBEsol": 3.41, "RPBE": 2.58}, "in_r²SCAN": {"with_no_vacancy": {"distance_from_the_site_Å": 0.8, "neighbours": {"N": {"count": 2, "shortest_Å": 2.02, "mean_Å": 2.02}, "Ti": {"count": 8, "shortest_Å": 2.53, "mean_Å": 2.87}}, "charge_e": -0.43, "volume_Å³": 20.7, "moment_μB": 0.0}, "at_the_start": {"neighbours": {"N": {"count": 3, "shortest_Å": 2.03, "mean_Å": 2.17}, "Ti": {"count": 9, "shortest_Å": 2.48, "mean_Å": 2.98}}, "charge_e": -0.34, "volume_Å³": 21.4, "moment_μB": 0.0}, "at_the_top": {"neighbours": {"N": {"count": 2, "shortest_Å": 1.96, "mean_Å": 2.08}, "Ti": {"count": 6, "shortest_Å": 2.5, "mean_Å": 2.9}}, "charge_e": -0.41, "volume_Å³": 23.7, "moment_μB": 0.0, "atoms_near": "N 0.82 0.62 -1.67; N -1.91 0.83 0.70; Ti 2.00 0.94 1.17; Ti -0.90 0.63 2.49; N -0.64 -2.15 -1.77; Ti 2.57 -0.31 -1.41; Ti 1.47 2.39 -1.10; N 0.28 -2.63 1.51; Ti 0.00 -0.56 -3.03; Ti 2.04 -2.30 0.61; N 1.15 0.72 3.03; N 3.32 -0.76 0.45; Ti -3.30 -0.43 1.05; N -2.65 -2.21 0.58; N 1.53 3.11 0.86"}, "moving_most_across_the_top": "the guest", "jump_Å": 3.6, "neighbours_left_behind": 11, "other_atoms_that_moved_over_1_Å": [], "band": [[0.0, 0.0], [0.2, 0.18], [1.0, 1.02], [1.9, 0.66], [2.2, 0.92], [2.8, 0.87], [3.5, 0.61], [3.6, 0.76]], "band's_warnings": ["neb_end_point"], "other_bands'_tops_eV": ["1.02"], "moved_with_spin": false, "rise_in_the_cell's_pressure_from_start_to_top_GPa": 0.21, "estimated_change_at_a_relaxed_volume_eV": {"barrier": -0.01}}}, {"hop": 3, "cell": 2, "between_sites_of": "Ti", "no_binding": "The guest's places with and without the vacancy are 1.0 Å apart, so the difference between two sites might count as binding.", "substitution_energy_eV": {"r²SCAN": 3.66, "PBEsol": 4.04, "RPBE": 3.49}, "barrier_of_the_host's_own_atom_eV": {"r²SCAN": 2.2, "PBEsol": 2.26, "RPBE": 1.92}, "vacancy's_formation_energy_with_no_guest_eV": {"r²SCAN": 2.98, "PBEsol": 3.53, "RPBE": 2.64}, "in_r²SCAN": {"with_no_vacancy": {"distance_from_the_site_Å": 0.7, "neighbours": {"N": {"count": 3, "shortest_Å": 1.98, "mean_Å": 2.11}, "Ti": {"count": 9, "shortest_Å": 2.5, "mean_Å": 2.94}}, "charge_e": -0.15, "volume_Å³": 18.2, "moment_μB": 0.0}, "at_the_start": {"neighbours": {"N": {"count": 5, "shortest_Å": 2.05, "mean_Å": 2.18}, "Ti": {"count": 8, "shortest_Å": 2.67, "mean_Å": 3.16}}, "charge_e": 0.55, "volume_Å³": 17.1, "moment_μB": 0.0}, "at_the_top": {"neighbours": {"N": {"count": 4, "shortest_Å": 1.97, "mean_Å": 2.16}, "Ti": {"count": 6, "shortest_Å": 2.58, "mean_Å": 2.89}}, "charge_e": 0.23, "volume_Å³": 18.7, "moment_μB": 0.0, "atoms_near": "N -0.93 1.49 0.91; N 0.35 -1.94 0.12; N -2.07 -0.82 -0.40; N 1.31 1.54 -1.32; Ti 2.09 -1.29 0.78; Ti -0.02 2.75 -0.28; Ti 0.43 1.42 2.38; Ti 2.46 1.42 0.46; N -0.85 0.51 -2.87; Ti -1.40 -2.73 -0.41; Ti 1.17 -2.52 -1.64; N 2.40 0.46 2.17; N -0.08 -0.20 3.40; N -0.78 -2.30 -2.42; Ti 2.67 0.26 -2.20; N 1.19 3.06 1.19; Ti -2.70 1.72 1.49"}, "moving_most_across_the_top": "N, 3.9 Å from the guest", "jump_Å": 2.58, "neighbours_left_behind": 7, "other_atoms_that_moved_over_1_Å": [], "band": [[0.0, 0.0], [0.7, 0.5], [1.0, 0.68], [1.3, 0.54], [1.8, 0.59], [2.5, 0.3], [2.7, 0.32], [2.6, 0.47]], "band's_warnings": ["neb_end_point"], "moved_with_spin": false, "rise_in_the_cell's_pressure_from_start_to_top_GPa": 0.88, "estimated_change_at_a_relaxed_volume_eV": {"barrier": -0.01}}}, {"hop": 4, "cell": 2, "between_sites_of": "Ti", "no_binding": "The guest's places with and without the vacancy are 1.3 Å apart, so the difference between two sites might count as binding.", "substitution_energy_eV": {"r²SCAN": 3.49, "PBEsol": 3.53, "RPBE": 3.31}, "barrier_of_the_host's_own_atom_eV": {"r²SCAN": 1.16, "PBEsol": 1.21, "RPBE": 1.05}, "vacancy's_formation_energy_with_no_guest_eV": {"r²SCAN": 2.35, "PBEsol": 2.69, "RPBE": 1.91}, "in_r²SCAN": {"with_no_vacancy": {"distance_from_the_site_Å": 0.5, "neighbours": {"N": {"count": 4, "shortest_Å": 2.03, "mean_Å": 2.15}, "Ti": {"count": 8, "shortest_Å": 2.59, "mean_Å": 2.94}}, "charge_e": -0.07, "volume_Å³": 19.5, "moment_μB": 0.0}, "at_the_start": {"neighbours": {"N": {"count": 3, "shortest_Å": 1.96, "mean_Å": 2.06}, "Ti": {"count": 5, "shortest_Å": 2.52, "mean_Å": 2.72}}, "charge_e": -0.04, "volume_Å³": 21.2, "moment_μB": 0.0}, "at_the_top": {"neighbours": {"N": {"count": 2, "shortest_Å": 1.89, "mean_Å": 1.93}, "Ti": {"count": 7, "shortest_Å": 2.46, "mean_Å": 3.1}}, "charge_e": -0.14, "volume_Å³": 22.8, "moment_μB": 0.0, "atoms_near": "N 0.67 1.53 0.88; N 0.68 -1.64 -0.84; Ti -1.48 -1.96 -0.08; N -1.05 -0.42 -2.60; Ti 0.28 0.92 2.69; Ti -2.68 0.19 1.34; Ti -0.63 2.93 0.54; N 3.14 -0.20 -0.09; N -1.04 2.84 -1.40; N 0.83 -0.82 3.16; N 1.65 0.94 -2.79; Ti 0.08 -2.09 -2.74; Ti 2.71 -1.73 -1.25; Ti 0.81 2.64 -2.07; Ti -2.85 1.85 -0.81; N -1.71 0.40 3.07; N -2.44 2.30 1.17; Ti 0.78 -3.49 -0.14; N -0.75 -3.32 1.10; Ti 2.24 2.49 1.27"}, "moving_most_across_the_top": "the guest", "at_the_end": {"neighbours": {"N": {"count": 3, "shortest_Å": 2.0, "mean_Å": 2.14}, "Ti": {"count": 7, "shortest_Å": 2.43, "mean_Å": 2.92}}, "charge_e": -0.17, "volume_Å³": 19.8, "moment_μB": 0.0, "cell's_moment_μB": 0.3}, "jump_Å": 2.17, "neighbours_left_behind": 4, "other_atoms_that_moved_over_1_Å": [], "band": [[0.0, 0.0], [0.2, 0.17], [0.4, 0.28], [0.7, 0.38], [0.8, 0.41], [1.1, 0.42], [1.4, 0.43], [1.9, -0.48], [2.1, -0.8], [2.2, -0.87]], "other_bands'_tops_eV": ["0.43"], "moved_with_spin": false, "rise_in_the_cell's_pressure_from_start_to_top_GPa": 0.31, "estimated_change_at_a_relaxed_volume_eV": {"barrier": -0.01}}}], "run_times": ["r²SCAN relaxations and elastic bands in our DFT code, for a hop into a vacancy, 8 runs (119 atoms): 20 to 112 s each on one H200.", "searches for lower electronic states, and single points in r²SCAN, PBEsol and RPBE, in our DFT code, 14 runs (119 to 120 atoms): 40 to 143 s each on one H200.", "a search for paths on the learned potential PET-MAD-S 1.6, 4 runs (119 atoms): 507 to 567 s each on 4 vCPUs (Intel Xeon).", "r²SCAN relaxations in our DFT code, of a guest on the host's site, 4 runs (120 atoms): 136 to 323 s each on 8 vCPUs (AMD EPYC, Intel Xeon).", "r²SCAN relaxation of an element's crystal in our DFT code, 2 runs (1 to 2 atoms): 9 to 26 s each on 8 vCPUs (AMD EPYC).", "PBEsol relaxation of an element's crystal in our DFT code, 2 runs (1 to 2 atoms): 7 to 22 s each on 8 vCPUs (AMD EPYC).", "RPBE relaxation of an element's crystal in our DFT code, 2 runs (1 to 2 atoms): 7 to 21 s each on 8 vCPUs (AMD EPYC)."]}